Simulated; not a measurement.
{"formula": "Li2Eu5O8", "space_group": "C2/m", "property": "Mössbauer parameters", "of": {"nucleus": "151Eu"}, "method": {"name": "r²SCAN", "program": "dft", "known_error": "In our tests its isomer shifts missed 26 measured ones by 1.3 mm/s on average, of a range of 14."}, "notes": ["The parameters are for atoms at rest. Velocities are for the γ ray of 21.54 keV. The coupling is eQVzz, for the ground level's tabulated quadrupole moment Q of +903 mb (Stone, IAEA, INDC(NDS)-0833, 2021). A site's number counts its element's sites in the structure's order.", "The isomer shift is against EuF₃, from the density at the nucleus by a straight line that is fitted to the measured shifts of 26 sites. It spreads the shifts of Eu(II) about half as widely again as they are measured. For Eu(III) it has held only in oxides and a fluoride. Beside Cl and Br, r²SCAN left that ion partly divalent, and its shift 4 mm/s too low. We haven't compared this nucleus's calculated couplings with measured ones.", "Spin–orbit coupling is left out, which can move the gradients at and beside Eu. In our tests it moved some heavy elements' by next to nothing, and Bi's in Bi₂Se₃ by over half.", "The gradients are those of the magnetic state, whose order, uneven filling of the orbitals or slight distortion can give a site a gradient or an asymmetry that the structure's symmetry forbids.", "In a metal, Eu that is really trivalent or of intermediate valence can come out too nearly divalent, with a shift that is several mm/s too low.", "The line was fitted to shifts from −13.6 to +0.8 mm/s, so one outside that range may be further off.", "The remaining notes are on the crystal's structure and ground state.", "r²SCAN can make the volume of a compound of divalent Eu 5% too small.", "r²SCAN can choose the wrong magnetic order in a metal."], "caution": "The crystal's structure or ground state is in some doubt; see the notes after the results.", "structure": {"cell": {"a": 13.471, "b": 3.493, "c": 9.635, "beta": 119.56}, "sites": [["Li", "4i", 0.3089, 0, 0.7369], ["Eu", "2a", 0, 0, 0], ["Eu", "4i", 0.1098, 0, 0.4351], ["Eu", "4i", 0.3332, 0, 0.1857], ["O", "4i", 0.0809, 0, 0.6573], ["O", "4i", 0.2657, 0, 0.3829], ["O", "4i", 0.319, 0, 0.9353], ["O", "4i", 0.4592, 0, 0.7745]], "relaxed_in": "r²SCAN", "starting_structure": "a calculated one from the Materials Project"}, "values": {"sites": {"Eu1": {"isomer_shift_mm_per_s": -7.5, "quadrupole_coupling_mm_per_s": null}, "Eu2": {"isomer_shift_mm_per_s": 0.0, "quadrupole_coupling_mm_per_s": null}, "Eu3": {"isomer_shift_mm_per_s": 0.9, "quadrupole_coupling_mm_per_s": null}}, "mean_isomer_shift_mm_per_s": -1.1}, "ground_state": {"method": "r²SCAN", "program": "dft", "energy_above_hull_meV_per_atom": 14, "magnetic_order": "ferromagnetic"}, "notes_on_the_results": {"notes": ["At Eu1 the calculation gives a quadrupole coupling eQVzz of +14.34 mm/s, from Vzz = +11.4 at 86° to its shortest bond (to O) and η = 0.50, with Vzz in 10²¹ V/m².", "At Eu2 the calculation gives a quadrupole coupling eQVzz of +18.03 mm/s, from Vzz = +14.3 along b and η = 0.54, with Vzz in 10²¹ V/m².", "At Eu3 the calculation gives a quadrupole coupling eQVzz of +14.41 mm/s, from Vzz = +11.5 at 76° to its shortest bond (to O) and η = 0.75, with Vzz in 10²¹ V/m².", "No quadrupole coupling is given as a value, since the f shell isn't half full, and this calculation can't be relied on for which of its orbitals are filled.", "No hyperfine field is given, since in our tests at Eu and Gd its contact part was 3 to 8 times the whole measured field.", "The remaining notes are on the crystal's structure and ground state.", "Its Eu has a moment of about 6 μB, which marks it as trivalent, or nearly so. The real trivalent ion has no moment in its ground state, since its orbital moment, which is left out here, cancels its spin. r²SCAN also puts its one empty majority-spin 4f level at or just above the Fermi level, which closes any real gap or makes it far too narrow.", "r²SCAN puts europium's filled 4f states too high, which often closes a gap, and then makes its magnetic order unreliable. In that functional the crystal's electrons nearly fill whole bands, so the real one may well be a semiconductor."]}, "run_times": {"this_property": ["r²SCAN single point with electric field gradients, 2 runs (15 atoms, spin-polarised): 2.5 min (480 k-points) and 3.5 min (960 k-points) on 16 vCPUs (AMD EPYC)."]}}